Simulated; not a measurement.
{"formula": "C8H4CuN2O4", "space_group": "Pnma", "property": "one free layer's structure and bands, and the energy to peel it off the crystal", "method": {"name": "r²SCAN+rVV10, with HSE06 for the gap that is marked so", "program": "dft", "known_error": "Layers with moments or a Hubbard U are all but untested against measurement, and in our tests of r²SCAN+rVV10 on others its exfoliation energies lay within the wide scatter of measurements for three crystals and 35% under the one measurement for a fourth, the gaps of 11 monolayers were on average a fifth narrower than tunnelling spectra give on a substrate (which itself narrows them), and the ionisation energies of three dichalcogenides were within 0.15 eV of the usual values on a substrate, so that with the narrow gaps their affinities came out 0.4 to 0.6 eV too large, while wide-gap BN's ionisation energy was 1.5 eV too small. Those tests were all without HSE06."}, "notes": ["The gap is called direct or indirect in the zone of the layer's magnetic cell.", "X lies along the layer's a, and Y along its b.", "The layer's values leave out spin–orbit coupling.", "The free layer keeps the order of spins that it has within the crystal, and no other was tried.", "The shortest contact between the crystal's layers is H–H.", "The layer was relaxed with about 14 Å of vacuum between its images, keeping its symmetry, and wasn't tested for distortions or unstable vibrations. Its cell is converged to about 0.3% by its stress, with any steps made between relaxations in fixed cells.", "The space group and the ground state are the bulk crystal's, as are the sizes of the errors in the later notes, though their warnings about the method hold for the layer too.", "The remaining notes are on the crystal's structure and ground state.", "Without a U, the gap in r²SCAN+rVV10 of a compound with moments on an open d shell can be several times too narrow.", "r²SCAN+rVV10 can choose the wrong magnetic order, or give one to a crystal that really has none."], "caution": "Some of these results are doubtful; see the notes after them.", "values": {"exfoliation_energy_meV_per_Å2": 38.7, "exfoliation_energy_meV_per_atom": 50, "layer_band_gap_eV": 0.55, "layer_gap_is_direct": null, "layer_least_direct_gap_eV": 0.56, "layer_least_direct_gap_at": "a point 0.9 of the way from Γ to X", "layer_band_gap_hse06_eV": 1.47, "layer_ionisation_energy_eV": 6.28, "layer_electron_affinity_eV": 5.73, "layer_magnetic_order": "antiferromagnetic", "layer_thickness_between_outermost_nuclei_Å": 9.92, "layer_strain_when_freed_percent": {"least": 0.0, "greatest": 0.6}, "layer_spacing_in_the_crystal_Å": 7.62, "shortest_contact_between_layers_Å": 1.9}, "structure": {"free_layer": {"layer_group_in_its_standard_setting": "pm2_1b", "cell": {"a": 7.362, "b": 13.372, "gamma": 90.0}, "columns": ["element", "x", "y", "height_Å", "moment_within_its_sphere_μB"], "atoms": [["Cu", 0.5184, 0.25, -1.209, 0.53], ["Cu", 0.5184, 0.75, -1.209, -0.53], ["Cu", 0.0184, 0.25, 1.209, -0.53], ["Cu", 0.0184, 0.75, 1.209, 0.53], ["C", 0.0582, 0.25, -3.78, 0.01], ["C", 0.0582, 0.75, -3.78, -0.01], ["C", 0.223, 0.25, -2.881, -0.01], ["C", 0.223, 0.75, -2.881, 0.01], ["C", 0.9444, 0.25, -2.512, 0.0], ["C", 0.9444, 0.75, -2.512, 0.0], ["C", 0.5411, 0.0518, -2.287, 0.0], ["C", 0.5411, 0.4482, -2.287, 0.0], ["C", 0.5411, 0.5518, -2.287, 0.0], ["C", 0.5411, 0.9482, -2.287, 0.0], ["C", 0.1102, 0.25, -1.707, 0.01], ["C", 0.1102, 0.75, -1.707, -0.01], ["C", 0.4424, 0.0517, -0.105, 0.0], ["C", 0.4424, 0.4482, -0.105, 0.0], ["C", 0.4424, 0.5517, -0.105, 0.0], ["C", 0.4424, 0.9483, -0.105, 0.0], ["C", 0.9424, 0.0517, 0.105, 0.0], ["C", 0.9424, 0.4482, 0.105, 0.0], ["C", 0.9424, 0.5517, 0.105, 0.0], ["C", 0.9424, 0.9483, 0.105, 0.0], ["C", 0.6102, 0.25, 1.707, -0.01], ["C", 0.6102, 0.75, 1.707, 0.01], ["C", 0.0411, 0.0518, 2.287, 0.0], ["C", 0.0411, 0.4482, 2.287, 0.0], ["C", 0.0411, 0.5518, 2.287, 0.0], ["C", 0.0411, 0.9482, 2.287, 0.0], ["C", 0.4444, 0.25, 2.512, 0.0], ["C", 0.4444, 0.75, 2.512, 0.0], ["C", 0.723, 0.25, 2.881, 0.01], ["C", 0.723, 0.75, 2.881, -0.01], ["C", 0.5582, 0.25, 3.78, -0.01], ["C", 0.5582, 0.75, 3.78, 0.01], ["O", 0.0278, 0.25, -4.96, 0.02], ["O", 0.0278, 0.75, -4.96, -0.02], ["O", 0.3921, 0.25, -3.014, 0.08], ["O", 0.3921, 0.75, -3.014, -0.08], ["O", 0.7786, 0.25, -2.303, 0.01], ["O", 0.7786, 0.75, -2.303, -0.01], ["O", 0.1595, 0.25, -0.484, -0.04], ["O", 0.1595, 0.75, -0.484, 0.04], ["O", 0.6595, 0.25, 0.484, 0.04], ["O", 0.6595, 0.75, 0.484, -0.04], ["O", 0.2786, 0.25, 2.303, -0.01], ["O", 0.2786, 0.75, 2.303, 0.01], ["O", 0.8921, 0.25, 3.014, -0.08], ["O", 0.8921, 0.75, 3.014, 0.08], ["O", 0.5278, 0.25, 4.96, -0.02], ["O", 0.5278, 0.75, 4.96, 0.02], ["N", 0.4928, 0.103, -1.192, 0.04], ["N", 0.4928, 0.397, -1.192, 0.04], ["N", 0.4928, 0.603, -1.192, -0.04], ["N", 0.4928, 0.897, -1.192, -0.04], ["N", 0.9928, 0.103, 1.192, -0.04], ["N", 0.9928, 0.397, 1.192, -0.04], ["N", 0.9928, 0.603, 1.192, 0.04], ["N", 0.9928, 0.897, 1.192, 0.04], ["H", 0.5793, 0.0951, -3.157, 0.0], ["H", 0.5793, 0.4049, -3.157, 0.0], ["H", 0.5793, 0.5951, -3.157, 0.0], ["H", 0.5793, 0.9049, -3.157, 0.0], ["H", 0.9014, 0.0948, -0.763, 0.0], ["H", 0.9014, 0.4052, -0.763, 0.0], ["H", 0.9014, 0.5948, -0.763, 0.0], ["H", 0.9014, 0.9052, -0.763, 0.0], ["H", 0.4014, 0.0948, 0.763, 0.0], ["H", 0.4014, 0.4052, 0.763, 0.0], ["H", 0.4014, 0.5948, 0.763, 0.0], ["H", 0.4014, 0.9052, 0.763, 0.0], ["H", 0.0793, 0.0951, 3.157, 0.0], ["H", 0.0793, 0.4049, 3.157, 0.0], ["H", 0.0793, 0.5951, 3.157, 0.0], ["H", 0.0793, 0.9049, 3.157, 0.0]], "relaxed_in": "r²SCAN+rVV10"}, "bulk_crystal": {"cell": {"a": 7.318, "b": 6.687, "c": 15.242}, "sites": [["Cu", "4c", 0.081, 0.25, 0.1753], ["C", "4c", 0.0263, 0.25, 0.5007], ["C", "4c", 0.1485, 0.25, 0.4208], ["C", "4c", 0.3677, 0.25, 0.0598], ["C", "4c", 0.4851, 0.25, 0.1349], ["C", "8d", 0.0373, 0.6468, 0.1096], ["C", "8d", 0.1607, 0.6464, 0.2477], ["O", "4c", 0.049, 0.25, 0.5803], ["O", "4c", 0.1961, 0.25, 0.0543], ["O", "4c", 0.3162, 0.25, 0.4098], ["O", "4c", 0.4387, 0.25, 0.2151], ["N", "8d", 0.0987, 0.5441, 0.1786], ["H", "8d", -0.0178, 0.564, 0.0551], ["H", "8d", 0.2071, 0.5622, 0.3041]], "relaxed_in": "r²SCAN+rVV10", "starting_structure": "a measured one from the Crystallography Open Database"}}, "ground_state": {"method": "r²SCAN+rVV10", "program": "dft", "energy_above_hull_meV_per_atom": 333, "magnetic_order": "antiferromagnetic"}, "notes_on_the_results": {"notes": ["The layer's gap comes out indirect, with its valence top at S and its conduction bottom at a point 0.7 of the way from Γ to X, but by under 0.1 eV, too little for the method to settle.", "In HSE06, by the DFT code, at the same positions and without spin–orbit coupling, the layer's gap is 1.47 eV. The crystal's gap in HSE06 is 2.26 eV.", "The cell given is the layer's magnetic one, with 2 times the area of its chemical cell."]}, "run_times": {"this_property": ["r²SCAN+rVV10 single point, 10 runs (spin-polarised): from 49 s (76 atoms, 15 k-points, cell with vacuum) to 2.5 min (152 atoms, 45 k-points) on 16 vCPUs (AMD EPYC), summing to 20 min.", "r²SCAN+rVV10 relaxation in a fixed cell, 5 runs (spin-polarised): from 68 s (76 atoms, 15 k-points, cell with vacuum, 6 steps) to 9.2 min (152 atoms, 45 k-points, 10 steps) on 16 vCPUs (AMD EPYC), summing to 15 min.", "r²SCAN+rVV10 single point with band energies, 3 runs (76 atoms, 15 k-points, spin-polarised, cell with vacuum): from 1.9 min (bands at 14 k-points) to 5.2 min (bands at 39 k-points) on 16 vCPUs (AMD EPYC), summing to 11 min.", "HSE06 single point with band energies, 2 runs (4 k-points, spin-polarised): 2.2 min (152 atoms, bands at 2 k-points) and 3.8 min (76 atoms, bands at 3 k-points, cell with vacuum) on 32 vCPUs (AMD EPYC).", "Together these used 16 vCPU-hours."]}}